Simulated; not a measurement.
{"formula": "La3Cu2Sn7", "space_group": "Cmmm", "property": "Bader charges", "method": {"name": "r²SCAN, with Bader's analysis of the density", "program": "our DFT code", "known_error": "In our tests on over 100 crystals, our DFT code's and VASP's mean charges of an element differed by 0.01 e in the median, and by about 0.3 e at most, in perchlorates, where our DFT code's match a calculation with all the electrons."}, "notes": ["Sites are numbered by element in the order of the structure's list, and are given only where an element's atoms differ by 0.05 e or more.", "A Bader charge is not an oxidation state: in a salt it's usually smaller, and in an alloy it also counts how the atoms share the space.", "Our own script averages the atoms' charges, and gives any maximum of the density on a bond between two like atoms of a non-metal or metalloid to those atoms.", "Electrons between the atoms, as in an electride, count as an atom's unless the density has a maximum there.", "The values leave out spin–orbit coupling."], "values": {"mean_charges_e": {"La": 1.41, "Cu": -0.38, "Sn": -0.5}, "charges_of_unlike_sites_e": {"La1": 1.35, "La2": 1.44, "Sn1": -0.33, "Sn2": -0.79, "Sn3": -0.38, "Sn4": -0.4}, "mean_basin_volumes_Å3": {"La": 24.3, "Cu": 16.6, "Sn": 28.7}}, "structure": {"cell": {"a": 4.653, "b": 28.103, "c": 4.695}, "sites": [["La", "2a", 0, 0, 0], ["La", "4j", 0, 0.3168, 0.5], ["Cu", "4i", 0, 0.1303, 0], ["Sn", "2c", 0.5, 0, 0.5], ["Sn", "4i", 0, 0.2204, 0], ["Sn", "4i", 0, 0.4122, 0], ["Sn", "4j", 0, 0.0881, 0.5]], "relaxed_in": "r²SCAN", "starting_structure": "a calculated one from the Alexandria database"}, "ground_state": {"method": "r²SCAN", "program": "our DFT code", "energy_above_hull_meV_per_atom": 36, "magnetic_order": "none"}, "run_times": {"this_property": ["Our DFT code, r²SCAN single point with Bader charges (12 atoms, 432 k-points): 21 s on 16 vCPUs (AMD EPYC)."]}}